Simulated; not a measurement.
{"formula": "Cs3ScPo3", "space_group": "C2/m", "property": "Bader charges", "method": {"name": "r²SCAN+rVV10, with Bader's analysis of the density", "program": "our DFT code", "known_error": "In our tests on over 100 crystals, our DFT code's and VASP's mean charges of an element differed by 0.01 e in the median, and by about 0.3 e at most, in perchlorates, where our DFT code's match a calculation with all the electrons."}, "notes": ["A Bader charge is not an oxidation state: in a salt it's usually smaller, and in an alloy it also counts how the atoms share the space.", "Our own script averages the atoms' charges, and gives any maximum of the density on a bond between two like atoms of a non-metal or metalloid to those atoms.", "The values leave out spin–orbit coupling.", "The remaining notes are on the crystal's structure and ground state.", "Nearly all the compounds of Po from which the hull is built are copies of like elements' compounds, so a missing competing phase is likelier than usual.", "Without spin–orbit coupling, the gap in r²SCAN+rVV10 of a compound of Pb, Bi or Po can be far wider than the real one, as it is in PbTe and Bi₂Te₃.", "With spin–orbit coupling a gap in r²SCAN+rVV10 is usually too narrow, so it needn't be nearer the real one than the gap without."], "structure": {"cell": {"a": 10.311, "b": 14.992, "c": 9.547, "beta": 102.89}, "sites": [["Cs", "4g", 0, 0.1662, 0], ["Cs", "4h", 0, 0.2628, 0.5], ["Cs", "4i", 0.3899, 0, 0.1364], ["Sc", "4i", 0.1616, 0, 0.6492], ["Po", "4i", 0.1178, 0, 0.3384], ["Po", "8j", 0.2086, 0.3473, 0.2168]], "relaxed_in": "r²SCAN+rVV10", "starting_structure": "a guess, made by putting other elements into another crystal's structure, with its cell estimated from like compounds, by learned potentials and a fit to DFT's volumes"}, "values": {"mean_charges_e": {"Cs": 0.75, "Sc": 1.59, "Po": -1.28}, "mean_basin_volumes_Å3": {"Cs": 43.8, "Sc": 14.2, "Po": 67.5}}, "ground_state": {"method": "r²SCAN+rVV10", "program": "our DFT code", "energy_above_hull_meV_per_atom": 0, "magnetic_order": "none"}, "notes_on_the_results": {"notes": ["The basins leave out 3% of the cell, where the density is under 0.001 electrons per bohr³."]}, "run_times": {"this_property": ["Our DFT code, r²SCAN+rVV10 single point with Bader charges (14 atoms, 63 k-points): 35 s on 16 vCPUs (Intel Xeon)."]}}